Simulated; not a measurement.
{"material": "amorphous Ta₉₄Hf₆ oxide", "nominal_atomic_percent": {"Hf": 1.73, "O": 71.18, "Ta": 27.09}, "how_its_cells_were_made": "The learned potential PET-MAD-S 1.6 cooled 6 melts of about 98 atoms (starting temperature 4200 to 4500 K) at 92 to 99 K/ps, with its pressure corrected to DFT's, to 45% of their starting temperature, and then to 300 K in a few ps. VASP, in r²SCAN+rVV10 without spin, then relaxed each glass's atoms and volume at 0 K. Springs kept the hot anions from pairing. So fast a quench leaves more disorder than a real glass has, and the composition may really crystallise or unmix.", "cell": "Number 6 of 6. One cell's values scatter about the glass's.", "atoms_in_the_cell": {"Hf": 2, "O": 69, "Ta": 26}, "structure": {"method": "A learned potential's quench, last relaxed in r²SCAN+rVV10 by our DFT code.", "cubic_cell_side_angstrom": 11.119, "positions_angstrom": {"Hf": [[0.35, 2.42, 7.8], [5.23, 2.35, 3.19]], "O": [[4.79, 8.46, 0.24], [2.6, 0.69, 2.49], [4.58, 2.98, 6.73], [0.21, 9.14, 6.85], [0.25, 4.45, 1.02], [11.09, 0.78, 6.83], [0.25, 4.23, 6.9], [5.56, 3.99, 1.6], [5.37, 6.08, 4.66], [6.69, 9.66, 4.59], [6.75, 4.29, 10.2], [4.14, 4.09, 3.64], [10.43, 6.46, 7.08], [4.01, 9.44, 5.31], [6.2, 3.43, 4.75], [2.91, 6.69, 0.03], [6.25, 2.07, 8.46], [8.45, 7.49, 0.3], [9.73, 3.74, 3.21], [7.35, 3.76, 7.17], [8.57, 2.25, 5.41], [7.29, 2.5, 2.64], [10.44, 8.71, 4.17], [8.08, 8.05, 2.94], [9.45, 2.94, 7.78], [0.33, 5.57, 4.51], [11.07, 6.77, 9.97], [4.31, 3.51, 9.22], [1.09, 8.22, 0.78], [7.37, 5.31, 3.17], [6.42, 7.39, 9.36], [4.05, 6.86, 2.4], [2.76, 10.03, 0.44], [2.82, 2.65, 0.57], [1.46, 0.78, 10.89], [5.33, 5.46, 7.28], [8.46, 0.5, 8.49], [0.02, 2.09, 1.51], [1.51, 10.81, 4.55], [0.25, 10.56, 1.93], [8.14, 5.89, 8.16], [4.37, 0.18, 7.25], [7.18, 9.9, 10.77], [6.37, 6.63, 1.33], [8.56, 4.64, 0.96], [1.63, 7.01, 7.87], [9.12, 8.49, 8.49], [1.55, 4.51, 10.17], [7.98, 7.52, 5.94], [7.86, 1.78, 0.01], [10.39, 0.72, 4.13], [1.48, 6.07, 2.28], [1.26, 2.92, 3.63], [10.21, 6.52, 2.52], [9.06, 10.23, 5.71], [6.33, 9.12, 7.31], [4.29, 9.57, 2.43], [2.26, 2.0, 8.12], [8.82, 4.95, 5.36], [1.56, 7.47, 5.22], [5.04, 1.29, 1.47], [2.82, 5.01, 5.99], [6.72, 0.69, 6.19], [10.97, 2.39, 9.7], [4.63, 0.68, 4.26], [9.98, 10.73, 10.86], [2.1, 8.69, 3.03], [4.19, 0.8, 9.95], [0.63, 9.37, 9.48]], "Ta": [[10.95, 10.52, 5.6], [7.22, 3.46, 0.74], [8.08, 3.53, 4.17], [5.54, 10.3, 6.08], [5.33, 5.62, 2.83], [4.64, 4.57, 5.68], [0.98, 2.85, 11.11], [0.65, 1.01, 2.95], [8.35, 0.17, 10.31], [0.77, 10.11, 0.14], [7.78, 1.83, 7.2], [3.46, 0.85, 0.57], [8.45, 6.48, 1.89], [7.61, 7.71, 7.84], [8.33, 8.81, 4.65], [0.68, 7.48, 3.55], [5.91, 4.1, 8.53], [6.56, 8.05, 11.07], [0.01, 7.98, 8.4], [9.29, 4.79, 7.1], [0.34, 4.39, 3.0], [1.16, 6.06, 0.12], [3.35, 10.37, 3.79], [1.23, 5.96, 6.37], [4.08, 1.73, 8.27], [3.16, 8.21, 1.3]]}}, "density": {"method": "The volume that VASP's r²SCAN+rVV10 gave after the learned potential's quench.", "known_error": "It was 4% from the measured density (root mean square) in 45 oxide glasses and dense films.", "g_per_cm3": 7.45}, "thermal_conductivity": {"method": "Calculated by the harmonic theory of Allen and Feldman, in r²SCAN+rVV10 without spin, by our plane-wave PAW DFT code. That relaxed the cell's atoms again at its volume, to 0.003 eV/Å, and found its force constants by perturbation theory, at 500 eV and Γ. They were interpolated to 4×4×4 wavevectors, with the long-ranged forces of the Born charges. A mode's diffusivity sums its couplings to the others by the heat flux, and we gave that sum's delta function a Gaussian's standard deviation of 1.2 meV, which is four spacings of the lower half of the modes. The modes have Bose–Einstein statistics, and the structure is frozen at every temperature. Anharmonicity, the long free paths of sound waves, any electrons' heat and a film's interfaces are left out.", "known_error": "It usually reads low, and it failed its check on films. For about 55 bulk oxide glasses at room temperature, it gave a median 0.8 of the measured value, and 0.65 to 1.1 for eight in ten. About a quarter of those were measured as diffusivities, which we multiplied by our own heat capacities. For 19 oxide and nitride films the median was 0.8 too, but that range was 0.5 to 1.6, and it predicted the changes between one laboratory's films no better than assuming none. In–Zn and In–Ga–Zn oxides read 0.45 to 0.75, and no oxide of Hf or Zr could be checked. Other temperatures are nearly unchecked, and the cold values can be much lower still, as Si₃N₄'s was at 100 K.", "at_300_k_w_per_m_k": 0.623, "along_x_y_and_z_at_300_k_w_per_m_k": [0.604, 0.651, 0.615], "by_temperature_w_per_m_k": {"100 K": 0.327, "150 K": 0.437, "200 K": 0.517, "250 K": 0.578, "300 K": 0.623, "400 K": 0.684, "500 K": 0.72, "600 K": 0.742}}, "dielectric_response": {"method": "Perturbation theory in r²SCAN+rVV10 by our DFT code, on a shifted 2×2×2 mesh, with the ions' part from the harmonic modes at Γ. One soft mode can dominate that part in a cell.", "known_error": "These weren't themselves checked against measurements. In 356 oxide cells both constants were a median 2% above those of a method in VASP, whose static constant erred by about 25% against measured oxides. That one was 1.6 to 1.8 times too high for five of nine films with much La or Zr, and only 0.4 to 0.6 of the four highest measured constants, those of Nb₂O₅, SrTa₂O₆, LaLuO₃ and a bismuth borate.", "electronic_dielectric_constant": 4.19, "static_dielectric_constant": 17.7, "mean_born_charges_e": {"Hf": 5.21, "O": -2.48, "Ta": 6.17}}, "run_times": ["r²SCAN+rVV10 relaxation, perturbation theory with a field and Allen–Feldman sums in our DFT code (97 atoms): 536 s on 16 vCPUs (AMD EPYC)."]}